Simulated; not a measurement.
{"film": "amorphous In–Zn oxide (In:Zn = 1:2)", "defect": "two H in an oxygen vacancy", "series": "Pairs of H in oxygen vacancies in amorphous In–Zn oxide (In:Zn = 1:2), from site to site", "method": "Plane-wave PAW DFT in our DFT code, at the one k-point (¼, ¼, ¼) and at the film's own fixed lattice. r²SCAN found the structures, with the middle of a smooth cutoff at 330 eV in the searches and then at 540 eV. HSE06, DD-PBE0 and HISS are single points at those structures, at 510 eV. DD-PBE0 has 1/ε∞ = 0.249 of exact exchange, by the film's calculated ε∞, and HISS is a double range-separated hybrid. An even number of electrons was relaxed without spin, and then tested for a lower magnetic state in r²SCAN, but in the hybrids only at saddles with a narrow gap. \"HSE06, relaxed\" is no single point, but has each structure converged again in HSE06. At each charge DFT relaxed starting structures about the site, and for a full shell that stayed there a learned potential proposed more. The lowest form at the site was taken, which needn't be the lowest in the cell. Where hops were searched, it then settled, step by step, into any lower minimum that it reaches with its electrons kept, either over less than 0.2 eV or, if that minimum is no hop away, by a way no higher than its lowest hop. Values are for the settled form unless they say otherwise. At charge 0 only forms with both H on metals were searched, and others may lie lower. At +2, which was searched less widely, the pair is H₂, or one H on metal with a hydroxyl near it. A formation energy has the Fermi level at the conduction edge, counts O from ½O₂ and H from ½H₂ at rest, and has Kumagai and Oba's correction for a charge's images. A level (q/q′) is the Fermi level at which those charges tie. Levels are counted from the same method's conduction edge in the perfect cell, with its atoms at rest, so a negative one is in the gap and a positive one in the band. That edge is at Γ, from a 2×2×2 mesh. Electrons that spread over more than a quarter of the atoms are the band's, and give no value. Atoms' shares and charges, lengths and harmonic wavenumbers are r²SCAN's. A free energy adds the ideal gas and three modes for each atom that comes or goes, and no other change in the film's vibrations or edges. To see whether the glass itself had relaxed, each full shell's form was undone, with any missing O put back in the best of up to 25 holes. A form one hop away wasn't, and may include such a gain. It's the end of one of the lowest few hops, and others may end lower. In, Ga and Zn count as bonded to O within 2.65, 2.35 and 2.5 Å, and to H within 2.45, 2.2 and 2.25. A bond to O is broken or made if it passes that by 0.15 Å on both sides. Coordinates are in Å from the O, the vacant site, the H or the middle of two H.", "film's_making": "The film is modelled by 7 cubic, periodic and stoichiometric cells of 156 atoms, with no surface and no hydrogen of their own. A learned potential cooled each from a melt, at 10 K/ps from 1,900 to 700 K, at no pressure. 1 more of this film's cells was dropped for beginning to crystallise. r²SCAN relaxed the cells to zero pressure, though a cube keeps a shear stress of about 1 GPa, and aged them: it put a vacancy (neutral, and +2) or a proton at each O, or a hydride beside each metal atom, relaxed, undid that and relaxed again, and kept any form that was over 0.04 eV lower with no O–O or metal–metal bond. A wider search can still find lower ones. A sputtered or ALD film isn't made so, and its structure may differ.", "known_errors": "At 34 sites r²SCAN's search was repeated with twice the effort and another seed. Of their 60 forms, 49 kept their energy within 0.05 eV. Seven came out lower, by up to 0.4 eV (about 30% of r²SCAN's gap), and four higher, by up to 0.75. Forms in five compositions were relaxed again in cells eight times as large, in r²SCAN at the lower cutoff and with no new search. Some bare vacancies then gave their electrons to the band, and fell by 0.4 to 1.5 eV (30% of r²SCAN's gap or more), so the small cell can hold forms that a film wouldn't. They were all three neutral ones whose filled level lay within 0.3 eV of the conduction edge, three of 13 from there to 0.7, and seven of nine at +1 within 0.6, but none of 13 deeper forms. With electrons kept at the defect, 39 levels moved by 0.05 eV (root mean square; 4% of that gap), and 81 formation energies by 0.06, but 20 others, in which more than five atoms move over 0.5 Å, by 0.18 (15%). At the same structures, 16 r²SCAN levels differed in VASP by 0.04 eV, and 40 formation energies by 0.07 (root mean squares; 3 and 5% of the gap). From each method's conduction edge, 29 levels lay on average 0.57 eV higher in r²SCAN than in the RPA with G₀W₀'s edge, and 0.40 higher in HSE06 (19 and 14% of G₀W₀'s gap). DD-PBE0's and HISS's differed from the RPA's by 2 and 5% of it (root mean squares), though their gaps are 17% wider.", "lab_check": "We found no measured thermodynamic level or formation energy of this defect in an amorphous film, so those and their trends with composition are unchecked. HSE06's gap of amorphous InGaZnO₄ is 21% under measured ones, and DD-PBE0's and HISS's are 8 to 9% over.", "cell": {"atoms": "In24 Zn48 O84", "side_Å": 12.44, "film's_density_g/cm³": 6.17}, "site": "cell 7, site 140 (InZn3), an O that was chosen at random, apart from its cell's others, but its defect then led to a lower form of the cell, in which it needn't be a typical one", "that_O_in_the_perfect_film": {"its_metals_(and_how_many_O_each_has)": "Zn at 1.99 Å (4 O), Zn at 2.00 Å (4 O), Zn at 2.02 Å (4 O), In at 2.11 Å (6 O)", "Bader_charge_e": -1.28, "electron's_potential_energy_over_the_mean_at_O_eV": -0.19, "atoms_within_3.5_Å_xyz": "O 0.00 0.00 0.00; Zn -0.93 1.69 0.50; Zn 1.64 -0.07 1.14; Zn 1.17 0.56 -1.55; In -1.64 -1.22 -0.52; O 2.34 1.39 -0.14; O -0.23 -2.84 0.02; O -2.68 0.99 0.23; Zn 1.67 -2.33 -0.39; O 0.18 2.19 2.05; O 1.70 -1.32 -2.09; O -1.93 -0.12 -2.40; O 1.50 -1.00 2.86; O -0.23 3.38 -0.27; O 3.19 -1.10 0.42; O 0.53 1.85 -2.82"}, "cell's_gap_eV": {"r²SCAN": 0.98, "HSE06": 2.09, "DD-PBE0": 2.77, "HISS": 2.99, "HSE06, relaxed": 2.14}, "calculated_static_permittivity_in_the_correction": 14.1, "charges": [{"charge": "+2", "starting_structures": "31, of which 1 went to another place or bonding", "hydrogen_is": "one H on metal and a hydroxyl", "hydrogen": [{"nearest_O_Å": 2.681, "its_metals": "Zn at 1.76 Å (3 O), Zn at 1.94 Å (3 O), In at 2.10 Å (5 O)", "other_H_Å": 3.774, "Bader_charge_e": -0.49}, {"nearest_O_Å": 0.993, "next_O_Å": 1.69, "between_those_O_Å": 2.66, "nearest_O's_metals": "Zn at 2.01 Å (3 O), In at 2.12 Å (5 O), In at 2.62 Å (7 O)", "other_H_Å": 3.774, "Bader_charge_e": 0.61}], "from_the_chosen_site_Å": 2.06, "film's_change": {"furthest_move": "O by 0.82 Å", "move_over_0.5_Å": "3 O", "bonds_broken": "2 In–O and 1 Zn–O", "bonds_made": "1 In–O and 1 Zn–O"}, "atoms_within_3.5_Å_xyz": "Zn -0.12 -0.82 -0.60; O 1.13 0.55 0.16; H -1.37 -1.16 0.58; H 1.37 1.16 -0.58; O -0.83 0.55 -1.84; In 0.39 1.87 1.65; O 1.41 -1.91 1.06; Zn -2.16 0.36 1.50; Zn 0.36 -1.27 2.43; O -1.56 2.11 0.88; O -0.69 0.26 2.77; O 0.33 -2.66 -1.24; Zn -1.75 2.10 -1.12; O 1.81 2.44 -1.59; Zn 0.30 1.84 -2.89; In 3.22 -0.87 0.84", "H's_wavenumbers_cm⁻¹": [3142, 1208, 1163, 927, 904, 723], "of_which_the_images'_correction_in_r²SCAN_eV": 0.37, "to_add_for_a_free_energy_eV": {"for its O, against 0.2 bar of O₂": {"100 °C": -0.39}, "note": "Those two gases can't be in equilibrium together. In H₂, water sets a far lower potential for O, which wasn't calculated."}}, {"charge": "+1", "starting_structures": "2, of which 1 trapped their charge elsewhere in the film and 1 gave electrons to the conduction band", "no_form": "r²SCAN found none here, and the hybrids weren't tried."}, {"charge": "0", "starting_structures": "39", "hydrogen_is": "two H on metals", "hydrogen": [{"nearest_O_Å": 2.711, "its_metals": "In at 1.80 Å (4 O)", "other_H_Å": 2.506, "Bader_charge_e": -0.42}, {"nearest_O_Å": 2.672, "its_metals": "Zn at 1.75 Å (3 O), Zn at 1.80 Å (3 O), In at 2.10 Å (5 O)", "other_H_Å": 2.506, "Bader_charge_e": -0.49}], "from_the_chosen_site_Å": 0.94, "film's_change": {"furthest_move": "Zn by 0.70 Å", "move_over_0.5_Å": "1 Zn", "bonds_made": "1 Zn–O"}, "atoms_within_3.5_Å_xyz": "H -0.33 -0.36 1.15; H 0.33 0.36 -1.15; Zn -0.41 1.77 -0.31; In -1.25 -1.01 -1.32; O -2.18 1.10 -0.61; O 0.17 -2.56 -0.75; O 0.62 2.34 1.21; Zn 2.76 0.11 0.46; Zn 1.58 0.73 -2.33; In 0.02 -1.27 2.67; O 2.20 -0.83 2.00; Zn 2.09 -2.18 -1.19; O 2.77 1.48 -0.92; Zn -2.86 1.49 1.28", "H's_wavenumbers_cm⁻¹": [1496, 1288, 982, 714, 656, 494], "a_lower_form_one_hop_away": {"hop": "H moves among the metals", "barrier_in_r²SCAN_eV": 0.53}, "to_add_for_a_free_energy_eV": {"for its O, against 0.2 bar of O₂": {"100 °C": -0.39}, "for its H, against 0.05 bar of H₂": {"100 °C": 0.58, "250 °C": 0.81}, "note": "Those two gases can't be in equilibrium together. In H₂, water sets a far lower potential for O, which wasn't calculated."}}], "stable_charge_at_the_conduction_edge,_before_any_hop": {"r²SCAN": "+2", "HSE06": "+2", "DD-PBE0": "+2", "HISS": "+2", "HSE06, relaxed": "+2"}, "those_methods_agree_on_it": true, "notes": ["Adding this defect and undoing it lowered the cell by 0.14 eV in r²SCAN, so the search began again from the lower cell, in which the chosen O may have moved, and all values are counted from that."], "note_on_the_runs": "A run of rough relaxations has up to four, with the time of all and the steps of the longest.", "run_times": ["rough r²SCAN relaxations of a search, in our DFT code, 47 runs (156 to 157 atoms): 44 to 604 s each on 8 vCPUs (AMD EPYC, Intel Xeon).", "relaxations with a learned potential, and not DFT, 4 runs (157 atoms): 6 to 7 s each on one shared H100.", "r²SCAN relaxation and single point, in our DFT code, 3 runs (156 to 157 atoms): 161 to 325 s each on 8 vCPUs (AMD EPYC, Intel Xeon).", "single points in HSE06, DD-PBE0, HISS, with the search for lower states, in our DFT code, 3 runs (156 to 157 atoms): 725 to 1,696 s each on 16 vCPUs (AMD EPYC, Intel Xeon).", "HSE06 relaxation and single point, in our DFT code, 3 runs (156 to 157 atoms): 323 to 376 s each on 16 vCPUs (AMD EPYC).", "r²SCAN force constants by finite differences, in our DFT code, 3 runs (156 to 157 atoms): 170 to 596 s each on 8 vCPUs (AMD EPYC, Intel Xeon).", "rough r²SCAN relaxations of a search, in our DFT code, 2 runs (157 atoms): 148 to 225 s each on 4 vCPUs (AMD EPYC).", "the molecule O₂ in each method, in our DFT code (2 atoms): 65 s on one H200.", "the molecule H₂ in each method, in our DFT code (2 atoms): 80 s on one H200.", "rough r²SCAN relaxations of a search, in our DFT code (156 atoms): 7 s on one H200.", "single points in r²SCAN, HSE06, DD-PBE0, HISS, with the search for lower states, in our DFT code (156 atoms): 2,354 s on 32 vCPUs (AMD EPYC).", "single points in HSE06, with the search for lower states, in our DFT code (156 atoms): 38 s on one H100.", "r²SCAN relaxation and single point, in our DFT code (156 atoms): 11 s on one H200."]}